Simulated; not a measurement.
{"formula": "NaNb3O8", "space_group": "Pmmn", "property": "band gap under pressure", "method": {"name": "r²SCAN, from cells of slightly less and more volume with the shape and atoms relaxed, at 0 K", "program": "dft", "known_error": "In our tests of r²SCAN on nine mostly stiff crystals without moments, the gap's dE/d ln V was on average 1.0 eV from the measured one and its dE/dP 7 meV per GPa, though a soft crystal's error per GPa can be many times that."}, "notes": ["The remaining notes are on the crystal's structure and ground state.", "A real form can lie above another if it is made at high pressure or temperature. DFT can also misrank two forms, as r²SCAN puts rutile above anatase, and hcp Co above bcc.", "In a wide-gap oxide of Ti, V, Nb, Ta, Mo or W, the gap in r²SCAN is typically 0 to 15% below the measured edge of absorption, by our tests."], "caution": "Some of these results are doubtful; see the notes after them.", "structure": {"origin_choice": 2, "cell": {"a": 3.78, "b": 8.802, "c": 10.251}, "sites": [["Na", "2a", 0.25, 0.25, 0.0693], ["Nb", "2b", 0.25, 0.75, 0.4813], ["Nb", "4e", 0.25, 0.0564, 0.7501], ["O", "2a", 0.25, 0.25, 0.577], ["O", "2a", 0.25, 0.25, 0.8441], ["O", "4e", 0.25, 0.578, 0.8758], ["O", "4e", 0.25, 0.5895, 0.3038], ["O", "4e", 0.25, 0.5924, 0.5943]], "relaxed_in": "r²SCAN", "starting_structure": "a calculated one from the Materials Project"}, "values": {"gap_slope_with_pressure_meV_per_GPa": 14.0, "gap_slope_with_log_volume_eV": -0.82, "least_direct_gap_slope_with_log_volume_eV": -0.15, "hydrostatic_bulk_modulus_GPa": 58.8}, "ground_state": {"method": "r²SCAN", "program": "dft", "energy_above_hull_meV_per_atom": 23, "band_gap_eV": 3.13, "magnetic_order": "none"}, "notes_on_the_results": {"notes": ["With 2% less and more volume (steps of 0.02 in ln V), and the shape and atoms relaxed, the pressure changes by +1.22 and −1.13 GPa, which is a bulk modulus of 58.8 GPa. Each 1% of volume changes a by 0.11%, b by 0.19% and c by 0.70%.", "The r²SCAN gap changes by +17 meV when squeezed and by −16 meV when stretched, so dE/d ln V is −0.82 eV and dE/dP is 14.0 meV per GPa.", "The least direct gap changes by +2 meV when squeezed and by −4 meV when stretched, so its dE/d ln V is −0.15 eV and its dE/dP is 2.6 meV per GPa.", "A slope of under 1 eV in the volume is within the method's error, so even its sign is unsure.", "The remaining notes are on the crystal's structure and ground state.", "The crystal lies 23 meV per atom above another structure of this formula, one built by analogy with a form of LiNb₃O₈, in space group P2_1/c."]}, "run_times": {"this_property": ["r²SCAN relaxation in a fixed cell, 6 runs (24 atoms, 120 k-points): from 16 s (4 steps) to 45 s (7 steps) on 16 vCPUs (AMD EPYC), summing to 2.5 min.", "r²SCAN single point with band energies, 3 runs (24 atoms, 36 k-points): from 9 s (bands at 41 k-points) to 13 s (bands at 58 k-points) on 16 vCPUs (AMD EPYC), summing to 33 s.", "Together these used 49 vCPU-minutes."]}}